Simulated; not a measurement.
{"formula": "Ba2CaBi2", "space_group": "P-3m1", "property": "relaxed structure and formation energy", "method": {"name": "r²SCAN+rVV10", "program": "our DFT code"}, "notes": ["A learned potential took the relaxation's first steps, and DFT finished it. No distortion of lower symmetry was looked for, except any that an order of spins or orbitals brings, so the crystal may be unstable against one.", "The values with spin–orbit coupling rest on a further run, with no atom moved. All the others leave it out. In our tests on six compounds, our DFT code and VASP differed by 0.01 eV per atom on average in the coupling's effect on the formation energy.", "The hull is built from a list of measured and predicted phases of these elements, in the same method. Most of those were relaxed by a learned potential and then loosely by DFT, which in a few left the potential's cell as it was.", "Without spin–orbit coupling, which lowers free atoms of Tl, Pb, Bi and Po, the cohesive energy is too high.", "The formation energy is relative to bcc Ba, fcc Ca and rhombohedral Bi.", "Its two gaps alone don't show whether spin–orbit coupling has inverted the bands.", "Without spin–orbit coupling, the gap in r²SCAN+rVV10 of a compound of Pb, Bi or Po can be far wider than the real one, as it is in PbTe and Bi₂Te₃.", "With spin–orbit coupling a gap in r²SCAN+rVV10 is usually too narrow, unless the bands are inverted, so it needn't be nearer the real one than the gap without."], "caution": "Some of these results are doubtful; see the notes after them.", "values": {"formation_energy_eV_per_atom": -1.043, "energy_above_hull_meV_per_atom": 112, "cohesive_energy_eV_per_atom": 3.39, "band_gap_eV": 0.42, "gap_is_direct": true, "least_direct_gap_eV": 0.42, "density_g_per_cm3": 5.73, "volume_Å3_per_atom": 42.5, "magnetic_order": "none", "formation_energy_with_spin_orbit_eV_per_atom": -1.03, "band_gap_with_spin_orbit_eV": 0.29, "least_direct_gap_with_spin_orbit_eV": 0.29, "dimensions_of_bonding": 3, "is_polar": false, "nearest_neighbours_Å": {"Ba–Bi": 3.42, "Ca–Bi": 3.63}, "neighbours": {"Ba": "5 Bi (3 at 3.42, 1 at 3.70 and 1 at 3.71 Å), 3 Ca at 4.01 Å and 3 Ba at 4.42 Å", "Ca": "6 Bi at 3.63 Å and 6 Ba at 4.01 Å", "Bi": "5 Ba (3 at 3.42, 1 at 3.70 and 1 at 3.71 Å) and 3 Ca at 3.63 Å"}, "lowest_mixture_of_other_formulas": [{"formula": "Ba3Bi2", "space_group": "I-42d", "share_of_atoms": 0.5, "formation_energy_eV_per_atom": -1.177, "structure_is_by_analogy": true}, {"formula": "BaCa2Bi2", "space_group": "P-3m1", "share_of_atoms": 0.5, "formation_energy_eV_per_atom": -1.133, "structure_is_by_analogy": true}], "energy_above_that_mixture_meV_per_atom": 112}, "structure": {"cell": {"a": 5.754, "c": 7.41}, "sites": [["Ba", "2d", "1/3", "2/3", 0.3035], ["Ca", "1a", 0, 0, 0], ["Bi", "2d", "1/3", "2/3", 0.8038]], "relaxed_in": "r²SCAN+rVV10", "before_relaxation": {"source": "a guess, made by putting other elements into another crystal's structure, and relaxing or resizing it with learned potentials", "space_group": "P-3m1", "cell": {"a": 5.765, "c": 7.525}, "sites": [["Ba", "2d", "1/3", "2/3", 0.3028], ["Ca", "1a", 0, 0, 0], ["Bi", "2d", "1/3", "2/3", 0.8053]]}}, "notes_on_the_results": {"notes": ["With a gap as narrow as this crystal's, r²SCAN+rVV10 can put the wrong valley lowest, as it does in Ge.", "Another structure of this formula, one from Alexandria in space group Cmc2_1, lies 111 meV per atom below the crystal. That structure has a formation energy of −1.154 eV per atom and 43.5 Å³ per atom, and is listed with 10 atoms in its primitive cell. On its own mesh of k-points, that structure's gap is 1.2 eV in r²SCAN+rVV10.", "The relaxed crystal is itself among the listed phases, one built by analogy with a form of CaMg₂Bi₂.", "No moments survive from a start with parallel spins.", "The band gap is direct, at Γ."], "on_the_method": {"known_error": "On compounds with a large volume per atom in our tests, it missed measured formation enthalpies by 0.06 eV per atom and volumes by 1.7% on average. Its competing phases and elements may have used any of our builds. Put on one zero, their energies agreed within 0.13 meV per atom in nine of ten, but about one magnetic run in fifty ended in another state."}}, "run_times": {"relaxation_and_ground_state": ["The learned potential PET-MAD, first guess at the structure, which DFT may not use (5 atoms): 10 s on 4 vCPUs (AMD EPYC).", "Our DFT code, r²SCAN+rVV10 single point, 2 runs (5 atoms): 6 s (72 k-points) and 7 s (48 k-points, spin-polarised) on 4 vCPUs (Intel Xeon).", "Our DFT code, r²SCAN+rVV10 relaxation (5 atoms, 100 k-points, 5 steps): 11 s on 4 vCPUs (Intel Xeon).", "Our DFT code, r²SCAN+rVV10 relaxation (5 atoms, 240 k-points, 2 steps): 9 s on 16 vCPUs (Intel Xeon).", "Our DFT code, r²SCAN+rVV10 single point with band energies, 2 runs (5 atoms, 144 k-points): 12 s (bands at 4 k-points) and 28 s (bands at 104 k-points) on 4 vCPUs (Intel Xeon).", "Our DFT code, r²SCAN+rVV10+SOC single point with band energies (5 atoms, 72 k-points, bands at 10 k-points): 16 s on 4 vCPUs (Intel Xeon).", "Our DFT code, r²SCAN+rVV10+SOC single point with band energies (5 atoms, 72 k-points, with a search for the band edges over many further k-points): 10 s on 16 vCPUs (Intel Xeon).", "Together these used 11 vCPU-minutes."]}}